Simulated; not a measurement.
{"formula": "Y3Ir2Zn9", "space_group": "Immm", "property": "electric field gradients and quadrupole couplings", "method": {"name": "r²SCAN", "program": "dft", "known_error": "These runs use's own PAW data, which differ from the ground state's."}, "notes": ["The gradients are for atoms at rest. Vzz is the tensor's principal value of largest size. A coupling is the size of eQVzz/h, for the isotope's tabulated quadrupole moment Q (Stone, IAEA, INDC(NDS)-0833, 2021). A site's number counts its element's sites in the structure's order.", "Spin–orbit coupling is left out, which can move the gradients at and beside Ir. In our tests it moved some heavy elements' by next to nothing, and Bi's in Bi₂Se₃ by over half."], "caution": "Some of these results are doubtful; see the notes after them.", "structure": {"cell": {"a": 4.243, "b": 8.874, "c": 12.785}, "sites": [["Y", "2a", 0, 0, 0], ["Y", "4i", 0, 0, 0.3081], ["Ir", "4h", 0, 0.1903, 0.5], ["Zn", "2d", 0.5, 0, 0.5], ["Zn", "8l", 0, 0.2788, 0.1266], ["Zn", "8l", 0, 0.3592, 0.3348]], "relaxed_in": "r²SCAN", "starting_structure": "a calculated one from the Alexandria database"}, "values": {"sites": {"Y1": {"Vzz_1e21_V_per_m2": 3.58, "asymmetry": 0.05}, "Y2": {"Vzz_1e21_V_per_m2": -5.57, "asymmetry": 0.3}, "Ir": {"Vzz_1e21_V_per_m2": -13.3, "asymmetry": 0.48, "Vzz_axis": "along c", "isotope": "191Ir", "quadrupole_coupling_size_MHz": 262, "highest_NQR_line_MHz": 136}, "Zn1": {"Vzz_1e21_V_per_m2": -4.29, "asymmetry": 0.7, "isotope": "67Zn", "quadrupole_coupling_size_MHz": 12.7, "highest_NQR_line_MHz": 3.52}, "Zn2": {"Vzz_1e21_V_per_m2": -5.65, "asymmetry": 0.94, "isotope": "67Zn", "quadrupole_coupling_size_MHz": 16.7, "highest_NQR_line_MHz": 4.45}, "Zn3": {"Vzz_1e21_V_per_m2": -4.95, "asymmetry": 0.47, "isotope": "67Zn", "quadrupole_coupling_size_MHz": 14.6, "highest_NQR_line_MHz": 4.22}}}, "ground_state": {"method": "r²SCAN", "program": "dft", "energy_above_hull_meV_per_atom": 33, "magnetic_order": "none"}, "notes_on_the_results": {"notes": ["By Löwdin's projections in the DFT code, Ir's d orbitals hold 8.43 electrons, and dxy + dx²−y² − (dxz + dyz)/2 − dz² is 0.00, with z along the axis of Vzz. These counts move charge from anions to cations, so they compare only between sites with like neighbours, and to about 0.03 electron. A positive imbalance makes Vzz more positive, but uneven p orbitals, which aren't counted, often outweigh it.", "The gradient at Ir is less sure than the known error says.", "At Y1, Y2, Zn1, Zn2 and Zn3, a coarser mesh of k-points may change the gradient by up to a quarter, or by 0.04 × 10²¹ V/m² where it is small.", "Where the asymmetry is near 1, Vzz's sign and axis say little."]}, "run_times": {"this_property": ["r²SCAN single point with electric field gradients (14 atoms, 768 k-points): 46 s on 4 vCPUs (Intel Xeon).", "r²SCAN single point with electric field gradients on a coarser k-mesh as a check (14 atoms, 400 k-points): 45 s on 4 vCPUs (Intel Xeon).", "r²SCAN single point (14 atoms, 400 k-points): 12 s on 16 vCPUs (AMD EPYC).", "Together these used 9.3 vCPU-minutes."]}}